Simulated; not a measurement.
{"material": "amorphous Si₇₂H₂₃N₅ at 2.150 g/cm³", "nominal_atomic_percent": {"H": 23.0, "N": 5.0, "Si": 72.0}, "how_its_cells_were_made": "Learned potentials (NEPs) cooled 6 melts of about 121 atoms (starting temperature 2000 to 2300 K) at 4.5 to 78 K/ps, at the stated density. Of several coolings of each, the amorphous one of lowest energy was annealed by the learned potential PET-MAD. The amorphous ones were 6 from NEP89. VASP, in r²SCAN+rVV10 without spin, then relaxed each glass's atoms at 0 K. Springs hindered gas molecules from forming while it was hot. The density is an input. So fast a quench leaves far more dangling bonds than a real film has, and the composition may really crystallise or unmix.", "cell": "Number 5 of 6. One cell's values scatter about the glass's.", "atoms_in_the_cell": {"H": 28, "N": 6, "Si": 88}, "structure": {"method": "A learned potential's quench, last relaxed in r²SCAN+rVV10 by our DFT code.", "cubic_cell_side_angstrom": 12.59, "positions_angstrom": {"H": [[0.91, 7.17, 11.6], [11.84, 3.72, 12.07], [6.86, 10.2, 0.73], [5.68, 10.63, 10.19], [5.61, 0.2, 9.4], [5.64, 11.58, 12.04], [1.45, 4.82, 11.33], [12.42, 2.65, 4.59], [0.83, 11.97, 3.33], [3.54, 11.11, 1.29], [6.8, 6.82, 0.67], [3.42, 10.99, 10.52], [8.72, 8.16, 1.12], [1.99, 9.02, 10.58], [1.87, 0.37, 12.48], [12.08, 11.86, 1.28], [10.92, 4.82, 1.43], [4.03, 0.65, 0.01], [12.22, 11.29, 11.08], [10.19, 10.21, 1.03], [0.96, 5.81, 1.18], [3.45, 9.13, 8.79], [10.57, 8.02, 11.46], [12.56, 9.94, 1.36], [2.0, 10.53, 12.38], [1.45, 8.18, 0.68], [11.65, 6.49, 0.35], [9.4, 9.9, 11.95]], "N": [[9.42, 3.44, 11.07], [0.39, 5.74, 8.14], [11.91, 2.93, 9.65], [8.93, 0.67, 4.15], [11.15, 5.61, 10.46], [9.13, 6.0, 12.34]], "Si": [[7.13, 5.27, 9.62], [8.24, 6.75, 1.05], [4.56, 4.37, 11.74], [2.73, 1.26, 6.99], [1.97, 6.26, 8.68], [3.84, 8.0, 5.95], [0.1, 9.52, 5.22], [8.14, 1.56, 2.82], [7.18, 10.61, 2.12], [8.27, 4.7, 11.59], [3.93, 6.16, 2.55], [11.09, 3.89, 10.81], [11.02, 3.43, 1.92], [3.74, 4.88, 8.13], [0.67, 0.35, 6.41], [4.76, 8.62, 12.17], [1.23, 11.49, 4.7], [10.34, 12.05, 8.48], [7.73, 7.56, 4.45], [0.24, 4.63, 6.8], [0.57, 9.32, 7.47], [10.13, 12.04, 3.75], [6.43, 9.42, 10.64], [3.48, 12.03, 8.36], [3.51, 11.32, 4.33], [1.09, 9.08, 1.81], [8.04, 3.29, 6.1], [5.11, 9.95, 5.38], [4.61, 0.76, 3.8], [9.81, 1.6, 1.16], [1.31, 1.76, 12.42], [9.46, 10.32, 2.33], [5.24, 6.18, 6.48], [11.09, 3.28, 4.26], [10.89, 6.79, 3.78], [5.55, 4.27, 2.58], [4.1, 6.58, 11.28], [6.48, 3.93, 0.34], [0.38, 2.22, 1.94], [9.62, 1.81, 5.29], [12.29, 12.05, 9.79], [8.71, 12.46, 10.01], [2.67, 1.49, 9.31], [7.57, 3.77, 3.77], [6.81, 12.5, 8.55], [1.82, 3.46, 3.35], [8.7, 5.82, 3.15], [10.66, 6.6, 11.84], [11.82, 6.51, 9.14], [0.46, 1.68, 10.2], [11.58, 0.35, 2.17], [4.26, 4.2, 5.89], [0.5, 7.77, 3.65], [11.88, 8.74, 9.31], [2.12, 4.99, 1.64], [8.66, 10.12, 10.69], [10.49, 10.37, 5.39], [2.6, 8.33, 7.86], [11.49, 3.06, 7.94], [9.58, 8.7, 8.94], [9.16, 10.3, 7.29], [5.17, 6.55, 9.17], [2.06, 4.66, 5.35], [6.4, 2.99, 9.38], [6.32, 0.21, 2.29], [9.7, 4.57, 7.26], [7.32, 7.14, 6.73], [2.54, 6.77, 4.4], [6.19, 9.02, 3.5], [8.97, 1.76, 11.55], [3.02, 3.22, 0.44], [6.27, 8.52, 8.44], [9.69, 8.73, 4.02], [3.85, 2.62, 2.6], [6.62, 1.89, 7.32], [11.05, 5.26, 5.49], [6.62, 10.53, 7.24], [8.76, 6.42, 8.36], [4.71, 1.91, 5.94], [4.62, 8.31, 1.92], [1.85, 6.22, 10.98], [2.89, 9.89, 11.39], [11.07, 1.01, 6.9], [4.15, 3.26, 9.71], [1.21, 11.46, 8.15], [5.47, 0.33, 0.08], [3.15, 10.11, 2.33], [6.69, 1.99, 11.62]]}}, "density": {"method": "It's an input.", "g_per_cm3": 2.15}, "pressure": {"method": "The static pressure at that density, in r²SCAN+rVV10 by our DFT code.", "known_error": "It was within 1.5 GPa of VASP's in 19 films. It depends on the quench, and isn't a prediction of a deposited film's stress.", "gpa": 1.6}, "thermal_conductivity": {"method": "Calculated by the harmonic theory of Allen and Feldman, in r²SCAN+rVV10 without spin, by our plane-wave PAW DFT code. That relaxed the cell's atoms again at its volume, to 0.003 eV/Å, and found its force constants by perturbation theory, at 500 eV and the k-point (¼, ¼, ¼). They were interpolated to 4×4×4 wavevectors, with the long-ranged forces of the Born charges. A mode's diffusivity sums its couplings to the others by the heat flux, and we gave that sum's delta function a Gaussian's standard deviation of 1.1 meV, which is four spacings of the lower half of the modes. The modes have Bose–Einstein statistics, and the structure is frozen at every temperature. Anharmonicity, the long free paths of sound waves, any electrons' heat and a film's interfaces are left out.", "known_error": "It failed its check, and can read far too low. For 17 films of silicon nitride, silicon and carbon at room temperature, it gave a median 0.7 of the measured value, and 0.4 to 1.0 for eight in ten. It told them apart no better than one constant does. Hydrogenated silicon came out at a third of the measured value, and a bulk diamond-like carbon at under a tenth. Three carbon films read 0.8 to 1.5 at room temperature, and 0.4 to 0.9 at 100 K.", "cautions": ["Some of these results are doubtful; see the notes after them."], "at_300_k_w_per_m_k": 0.575, "along_x_y_and_z_at_300_k_w_per_m_k": [0.586, 0.572, 0.567], "by_temperature_w_per_m_k": {"100 K": 0.352, "150 K": 0.454, "200 K": 0.514, "250 K": 0.551, "300 K": 0.575, "400 K": 0.601, "500 K": 0.615, "600 K": 0.623}, "notes_on_the_results": {"cautions": ["In this cell, halving or doubling the Gaussian changes the value at 100 K by 11%."]}}, "dielectric_response": {"method": "Perturbation theory in r²SCAN+rVV10 by our DFT code, on a shifted 2×2×2 mesh, with the ions' part from the harmonic modes at Γ. One soft mode can dominate that part in a cell.", "known_error": "These weren't checked against measurements, and defect levels in a quenched cell's gap can inflate them. In 16 cells the electronic constant was a median 7% above that of a method in VASP, and the static one 11%.", "electronic_dielectric_constant": 12.4, "static_dielectric_constant": 14.0, "mean_born_charges_e": {"H": -0.58, "N": -3.32, "Si": 0.41}}, "run_times": ["r²SCAN+rVV10 relaxation, perturbation theory with a field and Allen–Feldman sums in our DFT code (122 atoms): 2,019 s on 16 vCPUs (AMD EPYC)."]}